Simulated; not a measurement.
{"formula": "MoS2", "space_group": "P6_3/mmc", "property": "quasiparticle band gap", "method": {"name": "G₀W₀ from r²SCAN, without phonons or spin–orbit coupling, but for the values that name the coupling", "program": "dft", "known_error": "In our tests on nine chalcogenides, nitrides and silicides of early transition metals, G₀W₀ from r²SCAN missed the measured gap by 0.15 eV on average, and was usually too wide."}, "notes": ["For the gap with spin–orbit coupling, each band edge is moved as the coupling moves it in r²SCAN.", "The DFT code gives the quasiparticle levels, and our own scripts extrapolate them in plane waves and k-points and interpolate them onto a denser mesh of k-points."], "structure": {"cell": {"a": 3.176, "c": 12.514}, "sites": [["Mo", "2b", 0, 0, 0.25], ["S", "4f", "1/3", "2/3", 0.1258]], "relaxed_in": "r²SCAN+rVV10", "starting_structure": "a calculated one from the Materials Project"}, "values": {"band_gap_eV": 1.42, "gap_type": "indirect", "valence_top_at": "Γ", "conduction_bottom_at": "K", "least_direct_gap_eV": 2.09, "least_direct_gap_at": "H", "numerical_error_eV": 0.06, "quasiparticle_weight_at_valence_top": 0.75, "quasiparticle_weight_at_conduction_bottom": 0.74, "gap_between_the_same_states_in_r²SCAN_eV": 1.04, "gap_between_the_same_states_with_bare_exchange_eV": 5.8, "band_gap_with_spin_orbit_eV": 1.41, "least_direct_gap_with_spin_orbit_eV": 2.01}, "ground_state": {"method": "r²SCAN+rVV10", "program": "dft", "energy_above_hull_meV_per_atom": 5, "band_gap_eV": 1.04, "magnetic_order": "none"}, "notes_on_the_results": {"notes": ["G₀W₀ starts from r²SCAN without rVV10, whose gap on this structure is 1.04 eV.", "On 243 k-points, with the screening and the empty bands cut off at 100 eV, G₀W₀'s gap is an unconverged 1.46 eV. Extrapolating the mesh, from 98 and 243 points, changes that by −0.01 eV. Extrapolating the basis, by runs with harder PAW files and cutoffs of up to 400 eV on a coarser mesh, and by a remainder that is fitted to higher cutoffs in small cells, changes it by −0.04 eV. The numerical error is about ±0.06 eV, mostly from the basis.", "Spin–orbit coupling changes r²SCAN's gap by under 0.02 eV.", "The remaining notes are on the crystal's structure and ground state.", "The crystal lies 5 meV per atom above another structure of this formula, a measured one (COD 1531960) in space group P6_3/mmc too but with its atoms arranged differently."]}, "run_times": {"this_property": ["G₀W₀@r²SCAN quasiparticle energies with their ground state, 4 runs (6 atoms): from 5 s (9 k-points, 274 bands, 100 eV screening cutoff) to 26 s (9 k-points, 1,067 bands, 260 eV screening cutoff) on 4 vCPUs (Intel Xeon), summing to 69 s.", "G₀W₀@r²SCAN quasiparticle energies with their ground state, 2 runs (6 atoms): 18 s (243 k-points, 274 bands, 100 eV screening cutoff) and 24 s (9 k-points, 2,012 bands, 400 eV screening cutoff) on 16 vCPUs.", "r²SCAN+rVV10 single point with band energies, 2 runs (6 atoms, 98 k-points): 3 s (bands at 1 k-point) and 11 s (bands at 36 k-points) on 4 vCPUs (Intel Xeon).", "r²SCAN single point, 2 runs (6 atoms): 3 s (98 k-points) and 3 s (432 k-points) on 4 vCPUs.", "r²SCAN single point with band energies, 4 runs (6 atoms, 98 k-points): from 3 s (bands at 6 k-points) to 5 s (bands at 10 k-points) on 4 vCPUs, summing to 16 s.", "r²SCAN+SOC single point with band energies (6 atoms, 98 k-points, with a search for the band edges over many further k-points): 11 s on 4 vCPUs (Intel Xeon 6975P-C).", "Together these used 19 vCPU-minutes."]}}